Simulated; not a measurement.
{"formula": "AuAsO4", "space_group": "C2/c", "property": "point defect", "of": {"defect": "Cr on As's site"}, "method": {"name": "r²SCAN supercell at one k-point, searched from several starting structures in PBEsol, relaxed in VASP, given its energies by single points in our DFT code, corrected for its size, and set against HSE06's band edges", "program": "VASP 6.6.1 for the supercells' structures, with our DFT code for their energies, our DFT code for the band edges and the permittivity, and pydefect 0.10.1 for the correction", "known_error": "Twenty-nine levels of Ti to Cu, nearly all in tetrahedral semiconductors, were 0.2 eV from measured ones on average, but both in gaps of over 3.5 eV were 0.8 too high; formation energies were 0.5 eV off for Schottky and Frenkel pairs, nearly all in halides, and a like calculation of neutral oxygen vacancies was 0.8 eV off. All those tests but the oxygen vacancies' had VASP's energies for the supercells, and not our DFT code's. The cells weren't relaxed again in our DFT code, which would usually change the energies only slightly. A capture's relaxation and emission peak are more sensitive to that."}, "notes": ["Charges from +1 to −1 were calculated, in a supercell of 48 atoms whose images lie 9.8 Å apart. There, at one mean-value k-point, away from Γ, VASP relaxed twelve defect structures with PBEsol, and then, with r²SCAN, the best at each charge that the defect held. A relaxation stops, often at its first step in the second functional, once it is predicted to gain under 4 meV more in the first or 8 meV in the second, and that gain is counted. One that runs out of steps may have up to 50 meV left. The size correction (after Kumagai and Oba) uses a static permittivity of 5.1 to 6.9 by axis.", "Where Cr has a partly filled d or f shell, its levels are less sure, since r²SCAN misplaces such a shell.", "The remaining notes are on the crystal's structure and ground state.", "In our tests on compounds of Rh, Ir, Pd, Pt or Au with oxygen or a halogen, the gap in r²SCAN was typically 30 to 50% narrower than HSE06's, which may itself be too wide."], "caution": "Some of these results are doubtful; see the notes after them.", "values": {"host_band_gap_eV": 3.72, "stable_charges": [1, 0, -1], "transition_levels": [{"charges": "+1/0", "above_valence_band_eV": 1.33, "below_conduction_band_eV": 2.39}, {"charges": "0/-1", "above_valence_band_eV": 3.11, "below_conduction_band_eV": 0.61}], "formation_energy_with_fermi_level_at_valence_band_top_eV": {"+1": -0.51, "0": 0.82, "-1": 3.93}, "formation_energy_with_fermi_level_in_mid_gap_eV": 0.82, "growth_for_these_energies": {"chemical_potentials_from_elements_at_0_K_eV": {"Cr": -5.86, "As": -3.18}, "in_equilibrium_with": ["elemental Au", "solid As₂O₅ from the Materials Project", "solid Cr₂AsO₆ from our own calculations"]}, "unpaired_electrons": {"+1": 0, "0": 1, "-1": 0}, "capture_of_a_carrier": {"charge_before": 1, "captures": "electron", "zero_phonon_line_eV": 2.39, "relaxation_energy_eV": 0.36, "mean_phonon_energy_meV": 80, "huang_rhys_factor": null, "classical_barrier_to_nonradiative_capture_eV": null, "emission_peak_if_radiative_eV": 2.02, "emission_width_at_300_K_eV": 0.42}}, "structure": {"cell": {"a": 8.031, "b": 5.879, "c": 7.849, "beta": 96.33}, "sites": [["Au", "4c", 0.25, 0.25, 0], ["As", "4e", 0, 0.0658, 0.25], ["O", "8f", 0.0212, 0.2291, 0.0743], ["O", "8f", 0.1808, 0.0861, 0.7826]], "relaxed_in": "r²SCAN", "starting_structure": "a calculated one from the Materials Project"}, "ground_state": {"method": "r²SCAN", "program": "our DFT code", "energy_above_hull_meV_per_atom": 0, "magnetic_order": "none"}, "notes_on_the_results": {"notes": ["Aligned by the mean electrostatic potential, HSE06's valence-band top lies 0.89 eV below r²SCAN's, and its conduction-band bottom 0.52 eV above r²SCAN's, whose gap is 2.31 eV with the supercell's settings. These values leave out spin–orbit coupling, which widens the ground state's gap by 0.02 eV. Unless it is said below, a deep level stays put while those edges move, so its depth changes by that edge's shift.", "The formation energies and levels are from single points in our DFT code with r²SCAN, at the same k-point, on the structures that VASP relaxed: the perfect cell's and the defect's at charges of +1, 0 and −1. The elements' energies are our DFT code's too, as the chemical potentials are. The structures, the spins, the orbitals that decide which states count and the relaxation that follows a capture are VASP's. So are r²SCAN's own gap and band edges above, and the energy by which the perfect crystal traps a carrier, which therefore compares only roughly with the energies here.", "At a charge of +1, it has 4 O at 1.66 Å, where As had 4 O at 1.70 Å. At a charge of 0, with one unpaired electron and 66% of the atoms' spin on one Cr, it has 4 O at 1.69 Å, where As had 4 O at 1.70 Å. At a charge of −1, it has 4 O at 1.68 Å, where As had 4 O at 1.70 Å.", "By these energies the crystal can't form from O₂ at 1000 K and 1 bar (−1.10 eV for O), so the growth that needs the least of that gas is taken, whether or not it is the best.", "At a charge of +1 the defect can capture an electron from the conduction-band bottom, which frees 2.39 eV. The atoms then move, by 1.4 amu^½ Å in mass-weighted distance, and give 0.36 eV to phonons, so the emission peaks at 2.02 eV. Of that relaxation, 0.15 eV is the correction for the cell's size, mostly for the ions' polarisation beyond it. The motion and its forces are only those within the cell. By the forces that set off that motion, the phonons' mean energy is 80 meV. That makes the band 0.40 eV wide at half its height in the cold, and 0.42 eV at 300 K. The classical barrier to capture and the Huang–Rhys factor are too sensitive to the small forces that were left on the initial structure to be given. Any error in HSE06's gap passes into these energies. Stiff modes rule the phonons' mean energy, so a Huang–Rhys factor made from it would be a lower bound. This isn't the light of a transition within Cr's own d or f shells, which wasn't calculated. The electron is taken from its band's edge, though by this method it first traps itself in this crystal, by 0.61 eV, which would lower the zero-phonon line by as much. In our tests in GaN, this method's emission peaks were 0.15 to 0.9 eV too low.", "With the Fermi level less than 0.51 eV above the valence-band top its energy is below zero, so it would form until it had pushed the Fermi level back.", "By this method, the last electron at a charge of −1 is bound hardly more deeply, if at all, than one that traps itself in the perfect crystal, which gains 0.61 eV with its self-interaction avoided. So it may belong or pass to the host, and that charge may not be stable. Only the nearest neighbours are listed, so longer bonds may be left out. HSE06 often makes so wide a gap too narrow, by a few tenths of an eV or, in the widest, by over 2 eV, so levels may lie further from one edge or both than is given, and one just inside the true gap may be missed. The edges' error also passes into the formation energies of charged states, and of those with a shallow or localised carrier."]}, "run_times": {"this_property": ["Our DFT code, r²SCAN single point, 5 runs: from 9 s (12 atoms, 48 k-points) to 24 s (48 atoms, 1 k-point, spin-polarised) on 4 vCPUs, summing to 69 s.", "Our DFT code, HSE06 single point with band energies (12 atoms, 48 k-points, bands at 3 k-points): 54 s on 16 vCPUs (AMD EPYC).", "Our DFT code, r²SCAN single point with band energies (12 atoms, 108 k-points, bands at 4 k-points): 12 s on 4 vCPUs (AMD EPYC).", "Our DFT code, r²SCAN DFPT Γ-point phonons, permittivity and Born charges with their ground state (12 atoms, 96 k-points, further k-points of its own for the field's response): 31 s on 16 vCPUs (AMD EPYC).", "pydefect, finite-size charge corrections, 13 runs: 2 to 3 s each on 4 vCPUs, summing to 32 s.", "Its runs, timed or not, include those on the perfect crystal, and any on an element, but not those behind its hull of competing phases."]}}